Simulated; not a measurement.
{"formula": "ZrGe", "space_group": "Pnma", "property": "band gap", "method": {"name": "HSE06, without phonons or spin–orbit coupling", "program": "dft", "known_error": "In our tests HSE06 closed several narrow gaps, of up to 0.3 eV, and an optical one of 0.75 eV. A zero can also be false where the real crystal has a lower symmetry."}, "structure": {"cell": {"a": 7.102, "b": 3.916, "c": 5.408}, "sites": [["Zr", "4c", 0.1773, 0.25, 0.1314], ["Ge", "4c", 0.0476, 0.25, 0.6532]], "relaxed_in": "r²SCAN", "starting_structure": "a calculated one from the Materials Project"}, "values": {"band_gap_eV": 0.0}, "measured": ["Measured: band gap 0 eV (metallic, no gap)."], "ground_state": {"method": "r²SCAN", "program": "dft", "energy_above_hull_meV_per_atom": 0, "band_gap_eV": 0.0, "magnetic_order": "none"}, "notes_on_the_results": {"notes": ["The valence and conduction bands overlap, by at least 0.68 eV."]}, "run_times": {"this_property": ["HSE06 single point with band energies (8 atoms, 108 k-points, bands at 11 k-points): 2.8 min on 16 vCPUs (Intel Xeon)."]}}